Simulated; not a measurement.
{"formula": "Zr3Fe2Ge4", "space_group": "C2/m", "property": "magnetic ground state among collinear orders", "method": {"name": "r²SCAN", "program": "dft", "known_error": "On metals of V to Ni other than oxides and halides in our tests, it told rightly whether a magnet has a net moment or is an antiferromagnet in 82 of 96, made strong magnets' net moments 14% too large on average, and gave moments to 13 of 22 that have no magnetic order. Its competing phases and elements may have used any of our builds. Put on one zero, their energies agreed within 0.13 meV per atom in nine of ten, but about one magnetic run in fifty ended in another state."}, "notes": ["The moments are spins alone, and a site's is that within a sphere whose radius is about 0.4 of its atom's shortest bond.", "A label such as Zr2 counts that element's sites, in the structure's order.", "r²SCAN puts the magnetic metals Cr, Fe and Co too low in energy beside many of their compounds, so one that has been made can seem unstable, most of all where that element is among its competing phases.", "Plain r²SCAN's moments in the antiferromagnetic metals that we tested were about right where the measured ones are large, but 1 to 2 μB too high where those are about 2 μB or less. Plain r²SCAN also gives moments, small or large, to many metals that have no magnetic order."], "caution": "Some of these results are doubtful; see the notes after them.", "structure": {"cell": {"a": 10.107, "b": 4.075, "c": 7.798, "beta": 109.61}, "sites": [["Zr", "2a", 0, 0, 0], ["Zr", "4i", 0.3661, 0, 0.3084], ["Fe", "4i", 0.3148, 0, 0.6393], ["Ge", "4i", 0.0841, 0, 0.3964], ["Ge", "4i", 0.2938, 0, 0.9277]], "relaxed_in": "r²SCAN", "starting_structure": "a calculated one from the Alexandria database"}, "values": {"magnetic_order": "antiferromagnetic", "kind_of_order_is_decided_in_this_method": true, "net_moment_μB_per_formula_unit": 0.0, "site_moments_μB": {"Zr2": [0.03, -0.03], "Fe": [2.08, -2.08]}, "list_of_orders": [{"order": "the ground state's order (spins opposed in half of the Fe–Fe pairs at 3.04 Å, all at 4.80 Å, none at 5.46 Å and all at 6.04 Å)", "energy_meV_per_magnetic_atom": -51}, {"order": "spins opposed in half of the Fe–Fe pairs at 3.04 Å, all at 4.80 Å, none at 5.46 Å and none at 6.04 Å", "energy_meV_per_magnetic_atom": -47}, {"order": "spins opposed in none of the Fe–Fe pairs at 3.04 Å, all at 4.80 Å, none at 5.46 Å and all at 6.04 Å", "energy_meV_per_magnetic_atom": -45}, {"order": "spins opposed in half of the Fe–Fe pairs at 3.04 Å, all at 4.80 Å, all at 5.46 Å and none at 6.04 Å", "energy_meV_per_magnetic_atom": -44}, {"order": "spins opposed in all of the Fe–Fe pairs at 3.04 Å, all at 4.80 Å, none at 5.46 Å and all at 6.04 Å", "energy_meV_per_magnetic_atom": -16.5}, {"order": "parallel spins", "energy_meV_per_magnetic_atom": 0}]}, "ground_state": {"method": "r²SCAN", "program": "dft", "energy_above_hull_meV_per_atom": 70}, "notes_on_the_results": {"notes": ["By their coarse meshes of k-points, the list's energies can be several meV off.", "Spins are opposed in half of the Fe–Fe pairs at 2.95 Å and in all at 4.07 Å.", "This is the lowest state found from 19 collinear starts. The list's distances and energies, per Fe, are from rougher runs with fewer k-points, on the structure relaxed from parallel spins. With the two compared states relaxed and with the full k-points, this state lies 77 meV per Fe below parallel spins. The list leaves out further states, from −33 up.", "By our own fit to the orders' energies, the couplings compete. So a non-collinear order, which this search leaves out, may be lower.", "In its magnetic order, a distortion shifts atoms by up to 0.03 Å, which is averaged out in the structure that is given."]}}